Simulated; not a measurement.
{"material": "amorphous Cu₃₁Zr₂₇Zn₂₆Si₁₆", "family": "amorphous metals", "design": {"base": "Cu", "second": "Zr", "second_percent": 27, "third": "Zn", "third_percent": 26, "fourth": "Si", "fourth_percent": 16}, "nominal_atomic_percent": {"Cu": 31.0, "Si": 16.0, "Zn": 26.0, "Zr": 27.0}, "method": "The learned potential PET-MAD-S 1.6 cooled 6 melts of about 100 atoms (starting temperature 1900 to 2200 K) at 21 to 24 K/ps, with its pressure corrected to DFT's, to 45% of their starting temperature, and then to 300 K in a few ps. r²SCAN then relaxed each glass's atoms and volume at 0 K. So fast a quench leaves more disorder than a real glass has, and the composition may really crystallise or unmix. VASP then calculated the cells in r²SCAN at one k-point, without spin. A cell counts as relaxed if no force is over 0.15 eV/Å. A learned potential proposes how the ions follow a strain, and directions in which it slides are pinned. That can leave one cell's modulus a fifth too high. The moduli are Voigt's averages, an upper bound. Neighbours are counted within the mean of their solid-angle shells, and their means are over the atoms. The mean bond length averages each kind of bond's median. In the list of neighbours alone, the pairs of Zr with any metal are instead counted up to the first minimum in each pair's radial distribution function, pooled over our metallic glasses: 3.82 Å for Cu–Zr, 3.88 Å for Zn–Zr and 4.18 Å for Zr–Zr. Those minima are broad, and cutoffs that were 0.1 Å shorter would lower the count around Zr by 2%. The longest of those pairs needn't touch. The solid-angle shells leave out a large atom's furthest neighbours, so the mean coordination number is under this list's average of 12.7, and the mean bond length is shorter than it would be over this list's pairs. Counts up to those minima weren't in the check against measurements. The formation energy is from the elements' crystals and molecules, whose runs had their own cutoff and k-meshes, with no correction.", "check_against_measurements": {"summary": "Against measurements on amorphous metals, this method's mean error, and its root-mean-square error in a change, were: density 3% high and 9% (31 cases); Young's modulus 9% low and 17% (58 cases, and 2 with no value). Over amorphous materials of all sorts, they were 1% high and 2% for 50 bond lengths, and 1% high and 13% for 53 coordination numbers. No formation energy or thermal conductivity was compared. Magnetisations were compared almost only for alloys rich in Fe, Co and Ni. The spins start parallel, so a dilute alloy can keep a moment here and really be no ferromagnet, as Co₄₅Y₅₅ did, with 0.12 T.", "properties": {"density": {"bar": "missed, with an error in a change of 9%, against a bar of 5.5% and 80% for predicting no change", "least_change_taken_as_resolved": "10%"}, "Young's modulus": {"bar": "missed, with an error in a change of 17% (20% among films), against a bar of 11% and 81% for predicting no change", "least_change_taken_as_resolved": "22%"}}}, "density_g_per_cm3": {"mean": 6.971, "standard_error": 0.011, "cells": 6}, "youngs_modulus_gpa": null, "mean_coordination": {"mean": 11.73, "standard_error": 0.044, "cells": 6}, "mean_bond_length_angstrom": {"mean": 2.787, "standard_error": 0.003, "cells": 6}, "formation_energy_ev_per_atom": {"mean": -0.273, "standard_error": 0.003, "cells": 6}, "reuss_lower_bound_on_youngs_modulus_gpa": null, "neighbours": {"Cu": {"Cu": {"number": 2.914, "median_distance_angstrom": 2.576}, "Si": {"number": 1.462, "median_distance_angstrom": 2.411}, "Zn": {"number": 3.113, "median_distance_angstrom": 2.583}, "Zr": {"number": 4.016, "median_distance_angstrom": 2.941}}, "Si": {"Cu": {"number": 2.833, "median_distance_angstrom": 2.411}, "Si": {"number": 0.417, "median_distance_angstrom": 2.603}, "Zn": {"number": 1.667, "median_distance_angstrom": 2.642}, "Zr": {"number": 4.979, "median_distance_angstrom": 2.795}}, "Zn": {"Cu": {"number": 3.712, "median_distance_angstrom": 2.583}, "Si": {"number": 1.026, "median_distance_angstrom": 2.642}, "Zn": {"number": 2.679, "median_distance_angstrom": 2.68}, "Zr": {"number": 4.359, "median_distance_angstrom": 2.994}}, "Zr": {"Cu": {"number": 4.611, "median_distance_angstrom": 2.941}, "Si": {"number": 2.951, "median_distance_angstrom": 2.795}, "Zn": {"number": 4.198, "median_distance_angstrom": 2.994}, "Zr": {"number": 4.951, "median_distance_angstrom": 3.491}}}, "notes_on_the_results": {"why_null": "Values of youngs_modulus_gpa and reuss_lower_bound_on_youngs_modulus_gpa that aren't known to be sound are left out."}, "run_times": ["melt and quench on the learned potential PET-MAD-S 1.6 (with VASP's single points, to correct its pressure), 6 runs (97 to 103 atoms): 6,654 to 8,517 s each on 4 vCPUs (AMD EPYC).", "r²SCAN relaxation in VASP, 6 runs (97 to 103 atoms): 836 to 4,889 s each on 16 vCPUs (AMD EPYC, Intel Xeon).", "r²SCAN elastic constants in VASP, 6 runs (97 to 103 atoms): 1,165 to 3,494 s each on 16 vCPUs (AMD EPYC, Intel Xeon)."]}